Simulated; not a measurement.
{"title": "Later ligand exchange, on α-cristobalite SiO₂(101) with 4.9 single silanols per nm²: first InMe₃ binds at O–H and loses Me as CH₄; and in this step the grafted group loses Me as CH₄ to another O–H", "sort": "later ligand exchange", "process": "Steps of this sort occur in a precursor's half-cycle of atomic layer deposition. These molecules and this surface are one of many combinations that were calculated for comparison, and need not be a working process.", "equation": "O–H* + O–InMe₂* → (O)₂InMe* + CH₄", "notation": "A star marks what is bound to the surface. The atoms before a grafted atom count the surface's hydrogens that its ligands have taken, and it may be bonded to more. Me is methyl.", "surface": "α-cristobalite SiO₂(101) with 4.9 single silanols per nm², carrying the product of O–H* + InMe₃ → O–InMe₂* + CH₄. Its In atom is bonded to one O and one OH of the face's own", "molecules": ["InMe₃, trimethylindium (TMIn)", "CH₄, methane"], "series": [{"series": "on several surfaces: first InMe₃ binds at X–H and loses Me as CH₄; and in this step the grafted group loses Me as CH₄ to another X–H", "what_changes": "the surface", "here": "α-cristobalite SiO₂(101) with 4.9 single silanols per nm²"}, {"series": "on α-cristobalite SiO₂(101) with 4.9 single silanols per nm²: first MMe₃ binds at O–H and loses Me as CH₄; and in this step the grafted group loses Me as CH₄ to another O–H", "what_changes": "the central atom M", "here": "In"}, {"series": "on α-cristobalite SiO₂(101) with 4.9 single silanols per nm²: InMe₃ loses one Me after another, the first as it arrives from the gas", "what_changes": "the number of ligands already lost", "here": 1}], "method": {"slab": "The slab was cut from the bulk crystal, with two sheets of tetrahedra. Its lowest layers are held at the bulk's places, and their cut bonds are capped with H. Its top was annealed with the learned potential PET-MAD-S 1.6, and r²SCAN+rVV10 then chose among several forms. The cell has r²SCAN+rVV10's own lattice constants. For this record DFT relaxed all but the 40 held atoms of the slab's 120 (InSi₃₂C₂H₂₁O₆₄), in a periodic cell of 12.86 by 12.86 Å at 99° (1.63 nm²) that is 25 Å high. Any DFT that went into making the slab beforehand, as for its lattice constants, was done in our DFT code, another plane-wave PAW code.", "dft": "Plane-wave PAW DFT in VASP 6.6.1, with a cutoff of 500 eV, the Γ point alone, Gaussian smearing of 0.01 eV and a dipole correction. Each gas is one molecule in a box, at the same cutoff. The PAW datasets are VASP's C_GW_new, H_GW, In_d, O_GW_new and Si, whose projectors are applied in real space on slabs. Structures were converged on r²SCAN+rVV10's own forces, to 0.03 eV/Å unless a doubt says otherwise, by our optimiser, in which a learned potential only chooses the next point. Each energy is then a single point from a fresh start, with its total moment held at a whole number. Where a closed shell on a slab had orbitals that polarise easily, or a narrow gap, a start with opposed moments was tried too, and a triplet if that won, if the gap was narrow or, in r²SCAN+rVV10, if one atom had filled and empty levels close together. A molecule with a small gap was tried at other total moments. Other methods began from r²SCAN+rVV10's moments, and on a slab kept an open shell's total. The lowest state is given, and that search can miss a lower one. The values in HSE06-D3(BJ), rev-vdW-DF2 and RPBE are such single points on r²SCAN+rVV10's structures, and not those methods' own minima or saddles. RPBE has no dispersion term, so can put a state that dispersion binds, as it does a large adsorbed molecule, far too high. Short launches in RPBE start each run, seed its spins, and print the charges of r²SCAN+rVV10's orbitals, which they then hold still. Their energies and forces, of which VASP can warn, aren't used.", "search": "Paths were searched with the potential PET-MAD (PET-MAD-S 1.6, learned from r²SCAN without spin), with D3(BJ) added. From 8 choices of reacting atoms it relaxed 207 poses with the bonds half made, tried to climb from 32 of them to saddles, and drove the bonds from 20 other starts, and found 49 paths, repeats included. The choices were of these sorts: at an OH bonded to one In and one Si, with that group's own hydrogen; at an OH bonded to one Si, with that group's own hydrogen; at an OH bonded to one In and one Si, with the proton of a neighbour, an OH bonded to one Si. A second learned potential made 158 further searches for saddles. The path that is given began as the second potential's proposal. 10 of the lowest paths were then tried in DFT. The record gives one that runs downhill from the gas if there is one, and otherwise the lowest, preferring those without side reactions. Each saddle has a negative curvature in DFT, and was followed down on both sides. A lower path, or another reaction altogether, may exist.", "clusters": "A value “on a cluster” is the slab's in HSE06-D3(BJ), plus the named method's less HSE06-D3(BJ)'s on C2H11InO2Si, which is cut from each structure around the reacting atoms, with H on its 4 cut bonds. A gas is its own cluster. Those runs are PySCF's, all-electron and scalar-relativistic (X2C), with density fitting and no counterpoise correction. The functionals are in x2c-TZVPPall with added diffuse functions, and the VV10 and rVV10 terms are evaluated on densities that were converged without them. CCSD(T) is on restricted Hartree–Fock orbitals in x2c-TZVPPall, with a frozen core, and without the empty natural orbitals that MP2 and HSE06 hardly fill. MP2 adds those orbitals and the step to x2c-QZVPPall with diffuse functions, without extrapolating. Whatever the cluster leaves out, such as most of a molecule's binding by dispersion, stays the hybrid's. As a test of the cut, the change from r²SCAN+rVV10 to HSE06-D3(BJ) in the barrier differs by 0.04 eV between cluster and slab, or 4% of that value. In six other cases, ωB97M-V's values on a cluster lay a mean 0.07 eV (6%) from its values on the whole slab in our DFT code, mostly binding more, and 0.19 eV (25%) for one adsorption.", "zero_point_terms": "They are harmonic, from the vibrations of 13 atoms at and around the reacting bonds, with all the others held. Each is for r²SCAN+rVV10's own states, and needn't suit a method whose value is between others. DFT's are from central differences of 0.03 Å, which soften the turning of an X–H, so that a free H₂'s or HF's reads up to about 200i cm⁻¹. "}, "known_errors": ["This sort of step missed our check against measurements. Against 4 measured apparent activation energies, of silanes with silica's OH and of water with Al–CH₃, with zero-point terms added, r²SCAN+rVV10 was off by 0.27 eV on average (31% of their mean size), and too low in 2. On the same structures the error was 0.26 eV (30%) in HSE06-D3(BJ), 0.28 eV (33%) in rev-vdW-DF2, 0.48 eV (56%) in RPBE. Of 5 differences over 0.3 eV between those cases, r²SCAN+rVV10 had the right sign in 3, and was off by 0.45 eV (55%) on average. One reference was measured in supercritical CO₂, and one is our slope through two measured rates. No barrier of a metal precursor, or on a nitride, was checked. As a rough test of energies, one molecule's ligand exchanges in r²SCAN+rVV10 released this share of a whole cycle's measured heat, which includes the film's condensation: 72% for Al₂O₃. These checks, and any counts of repeated searches, are from calculations in our DFT code, another code. On our DFT code's structures for 81 cases, VASP's barriers and energies differed from that code's by a mean 0.016 eV in r²SCAN+rVV10 (1.4% of their mean size), by 0.009 eV or less in HSE06-D3(BJ) and RPBE (under 1%), and by 0.031 eV in rev-vdW-DF2 (3%). In the 38 quickest of 64 cases that were repeated whole, r²SCAN+rVV10's values differed by a median 0.013 eV (1%). But three of those searches ended with another path or site, and had values up to fourfold, or 1.5 eV, apart.", "In 97 random steps of this kind, searched with one potential, a second search with twice the tries found a path more than 0.1 eV lower, or one with no barrier, in 16, where barriers averaged 0.9 eV. Three slower ones hadn't ended, and neither search can find a mechanism that wasn't among its routes.", "In our DFT code, a finer k-mesh moved barriers and reaction energies by under 0.01 eV on average (under 1%), and by 0.17 eV at most.", "Energies are electronic ones, extrapolated to no smearing, with no zero-point, thermal or entropy terms and no spin–orbit coupling. They hold for this slab and coverage, and the slab's size wasn't varied for this case."], "reacting_bonds": {"site_and_mechanism": "at an OH bonded to one In and one Si, with that group's own hydrogen", "bonds_to_form": ["H108–C113"], "bonds_to_break": ["O104–H108", "In112–C113"]}, "outcome": "One saddle was found on the path.", "values": [{"quantity": "barrier", "definition": "The energy of the saddle less that of the surface before the step.", "eV": {"r²SCAN+rVV10": 1.03, "CCSD(T) on a cluster": 1.21, "HSE06-D3(BJ)": 1.08, "rev-vdW-DF2": 1.03, "RPBE": 0.95, "ωB97M-V on a cluster": 1.21}, "agreement": "The slab's 3 methods with dispersion span 0.05 eV, or 5% of r²SCAN+rVV10's value.", "zero_point_term_to_add_eV": {"r²SCAN+rVV10": -0.14}}, {"quantity": "reverse barrier", "definition": "The energy of the saddle less that of the path's end.", "eV": {"r²SCAN+rVV10": 1.42, "CCSD(T) on a cluster": 1.57, "HSE06-D3(BJ)": 1.39, "rev-vdW-DF2": 1.36, "RPBE": 1.44, "ωB97M-V on a cluster": 1.51}, "agreement": "The slab's 3 methods with dispersion span 0.06 eV, or 4% of r²SCAN+rVV10's value.", "zero_point_term_to_add_eV": {"r²SCAN+rVV10": -0.11}}, {"quantity": "reaction energy", "definition": "The energy of the products apart less that of the surface before the step. It's negative where the step releases energy. The surface after was relaxed from this path's end, and may not be in its lowest form.", "eV": {"r²SCAN+rVV10": -0.2, "CCSD(T) on a cluster": -0.16, "HSE06-D3(BJ)": -0.13, "rev-vdW-DF2": -0.19, "RPBE": -0.57, "ωB97M-V on a cluster": -0.11}, "agreement": "The slab's 3 methods with dispersion agree on the sign, and span 0.07 eV, or 35% of r²SCAN+rVV10's value. RPBE, without dispersion, has the same sign as r²SCAN+rVV10.", "zero_point_term_to_add_eV": {"r²SCAN+rVV10": -0.06}}, {"quantity": "reaction energy to the lowest product found", "definition": "The same equation's energy, to the lowest product of a separate search over sites and conformers, which a learned potential proposed and DFT relaxed. No path to that product was calculated. This case's series take this value. Its route or site, before it relaxed: at an OH bonded to one Si, with that group's own hydrogen. In it O105 is bonded to Si82 and In112; In112 is bonded to O98, O105, C113 and O78.", "eV": {"r²SCAN+rVV10": -0.3, "HSE06-D3(BJ)": -0.23, "rev-vdW-DF2": -0.26, "RPBE": -0.59}, "agreement": "The slab's 3 methods with dispersion agree on the sign, and span 0.07 eV, or 23% of r²SCAN+rVV10's value. RPBE, without dispersion, has the same sign as r²SCAN+rVV10."}, {"quantity": "reaction energy before anything leaves", "definition": "The energy of the path's end less that of the surface before the step.", "eV": {"r²SCAN+rVV10": -0.39, "CCSD(T) on a cluster": -0.35, "HSE06-D3(BJ)": -0.31, "rev-vdW-DF2": -0.33, "RPBE": -0.49, "ωB97M-V on a cluster": -0.3}, "agreement": "The slab's 3 methods with dispersion agree on the sign, and span 0.08 eV, or 21% of r²SCAN+rVV10's value. RPBE, without dispersion, has the same sign as r²SCAN+rVV10.", "zero_point_term_to_add_eV": {"r²SCAN+rVV10": -0.03}}, {"quantity": "desorption energy of what leaves", "definition": "The energy of the products apart less that of the path's end. It includes the surface's relaxation afterwards, and no barrier to it was searched for.", "eV": {"r²SCAN+rVV10": 0.2, "CCSD(T) on a cluster": 0.19, "HSE06-D3(BJ)": 0.18, "rev-vdW-DF2": 0.14, "RPBE": -0.08, "ωB97M-V on a cluster": 0.2}, "agreement": "The slab's 3 methods with dispersion agree on the sign, and span 0.06 eV, or 30% of r²SCAN+rVV10's value. RPBE, without dispersion, has the opposite sign to r²SCAN+rVV10.", "zero_point_term_to_add_eV": {"r²SCAN+rVV10": -0.03}}], "rate_constants": {"about": "log₁₀ of rates in s⁻¹ over one saddle at one site, by harmonic transition-state theory. Each takes its method's energies, and r²SCAN+rVV10's quantum vibrations of the atoms that the zero-point terms cover, with those under 50 cm⁻¹ raised to that. The spread is that of the methods with dispersion. It isn't the whole error, since tunnelling, other paths, anharmonic motion and the other atoms' entropy are left out. None is given where a barrier is too low for the theory, or from a molecule that the method binds by under 3kT. They haven't been checked against measurements, and aren't rates of growth or etching.", "tables": [{"of": "From the surface before the step over the saddle.", "rates": [{"celsius": 100, "log10_per_second": {"r²SCAN+rVV10": 0.9, "CCSD(T) on a cluster": -1.6, "HSE06-D3(BJ)": 0.2, "rev-vdW-DF2": 0.9, "RPBE": 2.0, "ωB97M-V on a cluster": -1.5}, "spread_in_decades": 2.5}, {"celsius": 200, "log10_per_second": {"r²SCAN+rVV10": 3.5, "CCSD(T) on a cluster": 1.6, "HSE06-D3(BJ)": 3.0, "rev-vdW-DF2": 3.5, "RPBE": 4.4, "ωB97M-V on a cluster": 1.6}, "spread_in_decades": 1.9}, {"celsius": 300, "log10_per_second": {"r²SCAN+rVV10": 5.2, "CCSD(T) on a cluster": 3.6, "HSE06-D3(BJ)": 4.8, "rev-vdW-DF2": 5.2, "RPBE": 5.9, "ωB97M-V on a cluster": 3.7}, "spread_in_decades": 1.6}, {"celsius": 400, "log10_per_second": {"r²SCAN+rVV10": 6.4, "CCSD(T) on a cluster": 5.0, "HSE06-D3(BJ)": 6.0, "rev-vdW-DF2": 6.4, "RPBE": 7.0, "ωB97M-V on a cluster": 5.1}, "spread_in_decades": 1.4}]}, {"of": "Backwards from the path's end over the saddle. The molecule can desorb instead, so this doesn't rank gases by how readily they react.", "rates": [{"celsius": 100, "log10_per_second": {"r²SCAN+rVV10": -6.5, "CCSD(T) on a cluster": -8.4, "HSE06-D3(BJ)": -6.1, "rev-vdW-DF2": -5.6, "RPBE": null, "ωB97M-V on a cluster": -7.6}, "spread_in_decades": 2.8}, {"celsius": 200, "log10_per_second": {"r²SCAN+rVV10": -2.8, "CCSD(T) on a cluster": -4.3, "HSE06-D3(BJ)": -2.5, "rev-vdW-DF2": null, "RPBE": null, "ωB97M-V on a cluster": -3.7}}, {"celsius": 300, "log10_per_second": {"r²SCAN+rVV10": -0.4, "CCSD(T) on a cluster": -1.6, "HSE06-D3(BJ)": -0.1, "rev-vdW-DF2": null, "RPBE": null, "ωB97M-V on a cluster": -1.2}}]}]}, "notes": ["HSE06-D3(BJ)'s exact exchange is on VASP's coarser grid (PRECFOCK = Fast). "], "states": {"about": "All of these are r²SCAN+rVV10's, unless a key names another method. An atom's number is its place in the cell, and a bonded neighbour is any atom within about 1.3 times the sum of the covalent radii, which at a saddle can be a mere contact. Energies count from the surface before the step, with any arriving gas far away. An imaginary wavenumber is from DFT's curvature along a direction that the optimiser's model gave, so its size is roughly a lower limit. Stiff vibrations are the harmonic ones above 1300 cm⁻¹, of the atoms around the reacting bonds alone. A slab's gap and edges are those of the whole thin slab at its k-points, surface states and underside included, so they aren't the material's own. Where a molecule has no bound empty level, its LUMO is a state of its box. The dipole is the whole cell's, and is positive where its positive end is on top. Bader's charges are from VASP's smooth valence density, in basins that critic2 found, and in tests lay up to 0.23 e from those of our DFT code (about 6% of Si's, and 10% of H's). ", "in_order": [{"state": "the surface before the step", "is": "a minimum", "energy_eV": 0.0, "lengths_Å": {"H108–C113": 4.09, "O104–H108": 0.97, "In112–C113": 2.14}, "bonded_neighbours_Å": {"O104": "H108 0.97, Si81 1.66, In112 2.44", "H108": "O104 0.97", "In112": "O98 2.12, O104 2.44, C113 2.14, C117 2.14", "C113": "H116 1.09, H115 1.09, H114 1.09, In112 2.14"}, "bader_charges_e": {"O104": -1.48, "H108": 0.69, "In112": 1.4, "C113": -0.23}, "gap_eV": {"r²SCAN+rVV10": 5.19, "HSE06-D3(BJ)": 5.89}, "band_edges_from_the_vacuum_eV": {"r²SCAN+rVV10": {"highest_filled": -6.59, "lowest_empty": -1.4}, "HSE06-D3(BJ)": {"highest_filled": -7.14, "lowest_empty": -1.25}}, "dipole_e_Å": 0.17}, {"state": "the path's start", "is": "a minimum", "energy_eV": 0.01, "lengths_Å": {"H108–C113": 4.12, "O104–H108": 0.97, "In112–C113": 2.14}}, {"state": "the saddle", "is": "a saddle", "energy_eV": 1.03, "lengths_Å": {"H108–C113": 1.43, "O104–H108": 1.22, "In112–C113": 2.36}, "angles_deg": {"O104–H108–C113": 166, "In112–C113–H108": 59}, "imaginary_wavenumber_per_cm": 1241, "bonded_neighbours_Å": {"O104": "H108 1.22, Si81 1.62, In112 2.24", "H108": "O104 1.22, In112 2.04", "In112": "H108 2.04, O98 2.06, O104 2.24, C117 2.13, C113 2.36", "C113": "H116 1.09, H115 1.10, H114 1.10, In112 2.36"}, "bader_charges_e": {"O104": -1.45, "H108": 0.47, "In112": 1.55, "C113": -0.48}, "gap_eV": {"r²SCAN+rVV10": 5.18, "HSE06-D3(BJ)": 5.98}, "dipole_e_Å": 0.35}, {"state": "the path's end", "is": "a minimum", "energy_eV": -0.39, "lengths_Å": {"H108–C113": 1.09, "O104–H108": 2.64, "In112–C113": 3.14}, "bonded_neighbours_Å": {"O104": "Si81 1.60, In112 2.02", "H108": "C113 1.09", "In112": "O104 2.02, O98 2.09, C117 2.12", "C113": "H115 1.09, H116 1.09, H114 1.09, H108 1.09"}, "bader_charges_e": {"O104": -1.46, "H108": -0.02, "In112": 1.63, "C113": 0.05}, "gap_eV": {"r²SCAN+rVV10": 5.5, "HSE06-D3(BJ)": 6.52}, "dipole_e_Å": 0.3}, {"state": "the surface after the step", "is": "a minimum", "stiff_vibrations_per_cm": [1438, 1442, 3049, 3152, 3161], "bonded_neighbours_Å": {"O104": "Si81 1.60, In112 2.02", "In112": "O104 2.02, O98 2.09, C117 2.12"}, "bader_charges_e": {"O104": -1.46, "In112": 1.63}, "gap_eV": {"r²SCAN+rVV10": 5.43, "HSE06-D3(BJ)": 6.44}, "band_edges_from_the_vacuum_eV": {"r²SCAN+rVV10": {"highest_filled": -7.46, "lowest_empty": -2.03}, "HSE06-D3(BJ)": {"highest_filled": -8.2, "lowest_empty": -1.76}}, "dipole_e_Å": 0.19}, {"state": "the leaving gas", "is": "a molecule of CH₄", "lengths_Å": {"H108–C113": 1.09}, "bonded_neighbours_Å": {"H108": "C113 1.09", "C113": "H115 1.09, H108 1.09, H114 1.09, H116 1.09"}, "bader_charges_e": {"H108": -0.05, "C113": 0.07}, "homo_lumo_gap_eV": {"r²SCAN+rVV10": 9.68, "HSE06-D3(BJ)": 10.15}}]}, "structures": {"about": "Positions in Å of the reacting groups and the atoms that hold them, with the vacuum along +z. The slab is periodic in its plane, so two bonded atoms may be printed a cell apart. The minima and saddles are r²SCAN+rVV10's.", "the path's start": "Si81 4.99 12.23 12.69; O98 1.35 11.56 13.79; O104 4.73 11.39 14.09; H108 5.01 10.45 14.06; In112 2.70 11.37 15.41; C113 2.97 13.35 16.16; H114 2.02 13.79 16.47; H115 3.39 13.98 15.37; H116 3.65 13.35 17.01; C117 2.77 9.29 15.93", "the saddle": "Si81 5.02 12.28 12.78; O98 1.47 11.39 13.80; O104 4.77 11.60 14.22; H108 4.23 12.23 15.12; In112 2.92 10.65 15.07; C113 3.40 12.66 16.21; H114 2.33 12.72 16.44; H115 3.63 13.68 15.86; H116 3.94 12.48 17.14; C117 2.79 8.77 16.04", "the path's end": "Si81 5.01 12.23 12.79; O98 1.58 11.28 13.83; O104 4.78 11.47 14.18; H108 3.43 12.90 15.95; In112 3.21 10.34 14.73; C113 2.67 12.71 16.71; H114 1.74 12.36 16.25; H115 2.46 13.65 17.22; H116 3.03 11.99 17.44; C117 2.77 8.91 16.24"}, "run_times": ["search for the lowest product with the learned potential PET-MAD and D3(BJ), 2 runs (120 to 125 atoms): 471 to 481 s each on 16 vCPUs (AMD EPYC, Intel Xeon).", "first guesses at the step's saddles with the learned potential PET-MAD and D3(BJ), 2 runs (120 to 125 atoms): 348 to 451 s each on 16 vCPUs (Intel Xeon).", "relaxations with a learned potential, and not DFT, 2 runs (115 to 120 atoms): 11 to 27 s each on one shared H100.", "checks of the proposed structures with the learned potential PET-MAD and D3(BJ), 3 runs (120 to 125 atoms): 44 to 74 s each on 8 vCPUs (AMD EPYC, Intel Xeon).", "search for the step's paths with the learned potential PET-MAD and D3(BJ) (120 atoms): 3,923 s on 16 vCPUs (AMD EPYC).", "searches for saddles and their ends with a learned potential, and not DFT, 3 runs (120 atoms): 16 to 83 s each on one shared H100.", "single points of a molecule or a capped cluster in HSE06-D3(BJ), ωB97M-V, r²SCAN+rVV10, in a triple-zeta basis, in PySCF, 5 runs (5 to 17 atoms): 14 to 109 s each on 8 vCPUs (AMD EPYC).", "CCSD(T) of a molecule or a capped cluster in a triple-zeta basis, with MP2 in a quadruple-zeta one, in PySCF, 3 runs (17 atoms): 205 to 283 s each on 16 vCPUs (AMD EPYC).", "CCSD(T) of a molecule or a capped cluster in a triple-zeta basis, with MP2 in a quadruple-zeta one, in PySCF, 2 runs (5 to 12 atoms): 9 to 131 s each on 8 vCPUs (AMD EPYC)."]}